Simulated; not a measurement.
{"material": "A free film of antipolar orthorhombic (Pbca) Hf0.5Zr0.5O2 with (201) faces, 8 layers of cations thick, at its crystal's own lattice, bare", "series": ["A free film of Hf0.5Zr0.5O2, about 1.5 nm thick, at its crystal's own lattice, bare. What changes is the phase and its face.", "A free film of a compound in the phase antipolar orthorhombic (Pbca) with (201) faces, 8 layers of cations thick, at its crystal's own lattice, bare. What changes is the compound.", "A free film of Hf0.5Zr0.5O2 with faces that come from the fluorite cube's {110}, 8 layers of cations thick, at its crystal's own lattice, bare. What changes is the phase and its face.", "A free film of antipolar orthorhombic (Pbca) Hf0.5Zr0.5O2 with (201) faces, at its crystal's own lattice, bare. What changes is the thickness.", "A free film of antipolar orthorhombic (Pbca) Hf0.5Zr0.5O2 with (201) faces, 8 layers of cations thick, at its crystal's own lattice, with both faces ended alike. What changes is the ending."], "method": "Plane-wave PAW DFT in VASP 6.6.1, with static nuclei and a 600 eV cutoff, on a neutral periodic film of Hf16Zr16O64 with 14 Å of vacuum and a dipole correction. It was cut from the crystal's r²SCAN+rVV10 structure (indexed on a cell of 10.023, 5.238 and 5.063 Å at 90.0°, 90.0° and 90.0°), with a face of 5.238 × 14.248 Å at 90.0°. Hf and Zr fill alternate planes, which cross the film. Energies are on a 2×1 k-mesh that is shifted off Γ. Levels are on a 2×2 one with Γ, which can miss a band's edge, and so are HSE06's energies, as differences from r²SCAN+rVV10's. One-shot HSE06 is HSE06's energy and levels on r²SCAN+rVV10's orbitals, without self-consistency. There is no vibrational energy, substrate or electrode. The learned potential PET-MAD, with an electrostatic term of ours, relaxed 2941 arrangements of a face on 6 cuts of the crystal, with the inside held, and then 101 whole films. It also relaxed 18 starts made from the forms that like films take at another thickness or strain, in a smaller cell or in a like compound, or from its own with Hf and Zr exchanged. With steps from PET-MAD, r²SCAN+rVV10 relaxed 3 structures, and this is the lowest that keeps the phase. The others ended +0.30 and +0.34 eV from it. No larger cell was searched, and no other phase unless this film or a like one fell into it. Every atom was free, with no symmetry. The other functionals' values are single points on that structure and on its crystal's. By our own marks, a film keeps its phase if at most a twentieth of its middle layers' bonds break, as few are new, and as vectors they lie within 0.35 Å of the crystal's on average. A bond that moves by over 1.2 Å counts as broken.", "known_errors": ["r²SCAN+rVV10's bare surface energies, as means over Wulff shapes, against 17 measured on oxides, nearly all by calorimetry on powders: 28% off on average (our mark is 25%), and 7 are too large in size; the changes between them are 79% off (mark 50%), and 37 of 49 go the right way. This missed our marks. The measurements disagree too: monoclinic ZrO2 has 3.45 J/m² by its heat of solution (Radha et al., 2009), and 1.93 by that of adsorbing water (Drazin and Castro, 2015).", "r²SCAN+rVV10's shifts of the outer atoms, against 18 from diffraction on TiO2, Al2O3, MgO and ZnO: 64% off on average (our mark is 40%), and 12 are too large in size; 16 of 18 have the right sign. This missed our marks.", "The crystals' ionisation energies in HSE06, one-shot or self-consistent, against 9 from photoemission on oxides and GaN: 7% off on average (our mark is 10%), and 3 are too large in size; the changes between them are 71% off (mark 50%), and 24 of 27 go the right way. This missed our marks.", "A search with twice the effort, from another seed, found a lower form, by over 0.02 J/m², in 0 of 40 bare films that keep their phase. The largest gain was 0.00 J/m², or 0% of their mean surface energy.", "The records give the forms so found, but a film with no such start may have missed as much.", "In PBEsol, Quantum ESPRESSO's energies for each area differ from VASP's by 1.1% on average, in 82 of our bare films.", "On average over the 306 of our bare Hf0.5Zr0.5O2 films that had both, one-shot HSE06 differs from self-consistent HSE06 by 0.2% in the energy for each area, +0.05 eV (+0.6%) in the ionisation energy and +0.13 eV (+2.4%) in the gap."], "thickness_at_the_crystal's_density_nm": 1.42, "r²SCAN+rVV10_phase": "Of the 162 bonds that its middle has as cut, it has broken 0, and it has made 0 new. As vectors they lie 0.20 Å from the crystal's. The coordination there is 6.8. So it keeps its phase.", "energies": {"about": "The film's energy over that of its crystal, for the area of its two faces, so it's their mean.", "surface_energy_J_per_m2": {"r²SCAN+rVV10": 1.877, "r²SCAN": 1.631, "PBEsol": 1.527, "LDA": 1.771, "one-shot HSE06": 1.519, "spread_as_percent_of_the_main_value": 19}, "the_compound's_usual_phase": "monoclinic (P2₁/c)", "the_film's_energy_over_that_phase's_crystal_meV_per_cation": {"r²SCAN+rVV10": 568.1, "r²SCAN": 515.8, "PBEsol": 485.6, "LDA": 542.4, "one-shot HSE06": 497.0}, "its_own_crystal's_part_of_that_meV_per_cation": {"r²SCAN+rVV10": 21.6, "r²SCAN": 40.9, "PBEsol": 40.9, "LDA": 26.8, "one-shot HSE06": 54.8}}, "r²SCAN+rVV10_stress": {"about": "The film's stress beyond its crystal's, as the mean of its two faces. It's positive where a face would shrink, and x is along the cell's first axis.", "surface_stress_N_per_m": {"xx": -1.01, "yy": 7.42, "xy": 0.0}}, "levels_eV": {"the_top's_vacuum_over_the_bottom's": {"r²SCAN+rVV10": 0.01, "r²SCAN": 0.01, "PBEsol": 0.01, "LDA": 0.01}, "about_the_edges": "Against the vacuum beside each face. The film's own edges are its last filled and first empty levels, wherever in the film they lie. The crystal's edges are those of the bulk, placed by the mean potential at the middle layers' cations, so they leave out surface states and confinement.", "the_film's_own_edges": {"r²SCAN+rVV10": {"top": {"ionisation_energy": 6.12, "electron_affinity": 2.03}, "bottom": {"ionisation_energy": 6.11, "electron_affinity": 2.02}, "gap": 4.09}, "one-shot HSE06": {"top": {"ionisation_energy": 6.84, "electron_affinity": 1.56}, "bottom": {"ionisation_energy": 6.84, "electron_affinity": 1.55}, "gap": 5.28}}, "the_crystal's_edges": {"r²SCAN+rVV10": {"top": {"ionisation_energy": 6.49, "electron_affinity": 2.01}, "bottom": {"ionisation_energy": 6.49, "electron_affinity": 2.01}, "gap": 4.48}, "one-shot HSE06": {"top": {"ionisation_energy": 7.25, "electron_affinity": 1.54}, "bottom": {"ionisation_energy": 7.24, "electron_affinity": 1.54}, "gap": 5.7}}}, "r²SCAN+rVV10_structure": {"about": "Coordinations are Hoppe's effective ones, with their weighted bond lengths. An anion's charge is Bader's, with its hydrogens'. A face's anions are those down to 1.2 Å under its outer layer of cations.", "space_group_within_0.05_A": "P2_1", "its_cut_leaves_two_like_faces": true, "the_crystal": {"coordination": 6.9, "bond_A": 2.141, "bader_charge_e": 2.67, "anions": ["8 O on 3 cations at 2.11 Å, -1.33 e", "8 O on 4 cations at 2.18 Å, -1.34 e"]}, "layers_of_cations_from_the_top": {"coordination": [4.8, 6.5, 6.9, 6.8, 6.8, 6.9, 6.5, 4.8], "bond_A": [2.057, 2.144, 2.159, 2.141, 2.141, 2.159, 2.144, 2.056], "bader_charge_e": [2.59, 2.65, 2.67, 2.67, 2.67, 2.67, 2.65, 2.59]}, "spacings_between_them_A": [1.695, 1.763, 1.796, 1.752, 1.796, 1.763, 1.696], "their_changes_from_the_crystal's_percent": [-5.2, -0.6, 0.5, -1.3, 0.5, -0.6, -5.1], "each_face's_anions_and_any_foreign_ones_inside": {"top": ["2 O on 2 cations at 2.05 Å, -1.32 e", "6 O on 3 cations at 2.13 Å, -1.31 e"], "bottom": ["2 O on 2 cations at 2.05 Å, -1.32 e", "6 O on 3 cations at 2.13 Å, -1.31 e"]}, "cell_A": [[5.238, 0.0, 0.0], [0.0, 14.248, 0.0], [0.0, 0.0, 27.9]], "fractional_positions": {"O": "0.9968 0.7808 0.7500; 0.9823 0.2791 0.7484; 0.2470 0.5172 0.7358; 0.2404 0.0170 0.7318; 0.7668 0.5377 0.7220; 0.7699 0.0352 0.7215; 0.3983 0.6732 0.6965; 0.3739 0.1665 0.6878; 0.2739 0.3791 0.6724; 0.2859 0.8798 0.6685; 0.8960 0.7117 0.6633; 0.8590 0.1907 0.6627; 0.7668 0.3976 0.6610; 0.7595 0.8956 0.6602; 0.1022 0.5486 0.6453; 0.1238 0.0278 0.6265; 0.5885 0.6150 0.6149; 0.6209 0.0660 0.6036; 0.2576 0.2554 0.6021; 0.2405 0.7586 0.5995; 0.7473 0.2815 0.5888; 0.4029 0.4448 0.5887; 0.7542 0.7854 0.5853; 0.8908 0.4972 0.5623; 0.3685 0.9064 0.5580; 0.8768 0.9487 0.5393; 0.2407 0.1288 0.5375; 0.2572 0.6291 0.5372; 0.1183 0.3351 0.5271; 0.7595 0.1517 0.5268; 0.7477 0.6522 0.5248; 0.6142 0.3792 0.5029; 0.1141 0.7785 0.4972; 0.2476 0.5055 0.4753; 0.2594 0.0060 0.4732; 0.6182 0.8227 0.4729; 0.7572 0.5286 0.4629; 0.7407 0.0289 0.4625; 0.3767 0.2090 0.4607; 0.8685 0.2513 0.4420; 0.3909 0.6606 0.4379; 0.2542 0.3724 0.4147; 0.9032 0.7131 0.4114; 0.2473 0.8762 0.4112; 0.7404 0.3992 0.4005; 0.7575 0.9023 0.3979; 0.1209 0.0917 0.3964; 0.0884 0.5429 0.3852; 0.6238 0.1299 0.3735; 0.6021 0.6096 0.3549; 0.2594 0.2623 0.3398; 0.2667 0.7602 0.3390; 0.3590 0.9670 0.3373; 0.3958 0.4463 0.3367; 0.7859 0.2781 0.3315; 0.7740 0.7786 0.3276; 0.8739 0.9913 0.3122; 0.8980 0.4847 0.3036; 0.2699 0.1226 0.2785; 0.2667 0.6200 0.2781; 0.7404 0.1408 0.2682; 0.7469 0.6405 0.2642; 0.4823 0.8786 0.2517; 0.4964 0.3770 0.2500", "Zr": "0.9993 0.4158 0.7212; 0.0037 0.9067 0.7182; 0.4869 0.0179 0.6693; 0.4780 0.5225 0.6671; 0.9662 0.6423 0.5932; 0.9663 0.1437 0.5924; 0.4666 0.2644 0.5327; 0.4670 0.7597 0.5318; 0.9670 0.3980 0.4683; 0.9665 0.8932 0.4672; 0.4663 0.0140 0.4076; 0.4661 0.5155 0.4069; 0.9779 0.6353 0.3329; 0.9869 0.1399 0.3307; 0.5036 0.2511 0.2818; 0.4992 0.7419 0.2788", "Hf": "0.0333 0.1489 0.7206; 0.0398 0.6483 0.7189; 0.5362 0.2764 0.6509; 0.5390 0.7645 0.6486; 0.0485 0.3941 0.5995; 0.0406 0.8903 0.5980; 0.5344 0.5213 0.5309; 0.5323 0.0227 0.5302; 0.0323 0.1349 0.4698; 0.0343 0.6365 0.4692; 0.5406 0.2675 0.4020; 0.5485 0.7635 0.4005; 0.0390 0.3933 0.3515; 0.0361 0.8813 0.3491; 0.5396 0.5094 0.2811; 0.5333 0.0088 0.2794"}}, "run_times": ["a crystal's r²SCAN+rVV10 relaxation in VASP, with steps from PET-MAD, 5 runs (12 to 24 atoms): 246 to 776 s each on 16 vCPUs (AMD EPYC, Intel Xeon).", "a search of the faces with the learned potential PET-MAD, 6 runs (96 atoms): 465 to 1,328 s each on 16 vCPUs (AMD EPYC, Intel Xeon).", "a film's r²SCAN+rVV10 relaxation in VASP, with steps from PET-MAD, 3 runs (96 atoms): 1,234 to 1,339 s each on 32 vCPUs (AMD EPYC, Intel Xeon).", "relaxations with the learned potential PET-MAD, 3 runs (96 atoms): 52 to 132 s each on 8 vCPUs (AMD EPYC, Intel Xeon).", "a film's single points in VASP, in r²SCAN+rVV10, r²SCAN, PBEsol and the LDA, with Bader's charges by critic2 (96 atoms): 2,164 s on 32 vCPUs (AMD EPYC).", "a film's one-shot HSE06 single point in VASP, after one in r²SCAN+rVV10 (96 atoms): 3,253 s on 32 vCPUs (AMD EPYC).", "a crystal's single points in VASP, in r²SCAN+rVV10, r²SCAN, PBEsol and the LDA, with Bader's charges by critic2, 3 runs (12 to 24 atoms): 315 to 505 s each on 16 vCPUs (AMD EPYC).", "a crystal's one-shot HSE06 single point in VASP, after one in r²SCAN+rVV10, 2 runs (24 atoms): 281 to 642 s each on 16 vCPUs (AMD EPYC, Intel Xeon).", "a crystal's one-shot HSE06 single point in VASP, after one in r²SCAN+rVV10 (12 atoms): 210 s on 8 vCPUs (AMD EPYC)."]}